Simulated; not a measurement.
{"title": "Ga(CH₃)₃(g) + H* → Ga(CH₃)₂* + CH₄(g), at a surface Si atom on H-covered Si(001)-2×1", "sort": "exchange with a surface group", "process": "epitaxy on Si from the vapour, or its doping, pretreatment or contamination", "equation": "Ga(CH₃)₃(g) + H* → Ga(CH₃)₂* + CH₄(g)", "surface": "H-covered Si(001)-2×1: rows of dimers, eight to a cell. Each dangling bond bears H. The site is a surface Si atom. In the equation, * marks a group on the surface.", "molecules": ["trimethylgallium"], "series": [{"series": "exchange with a surface group, as the reaction changes (crystal: Si; face: (001)-2×1; cover of the other sites: H; at a surface Si atom)", "what_changes": "the reaction", "here": "Ga(CH₃)₃(g) + H* → Ga(CH₃)₂* + CH₄(g)"}, {"series": "exchange with a surface group, as the crystal changes (reaction: Ga(CH₃)₃(g) + H* → Ga(CH₃)₂* + CH₄(g); face: (001)-2×1; cover of the other sites: H)", "what_changes": "the crystal", "here": "Si, at a surface Si atom"}, {"series": "exchange with a surface group, as the face changes (reaction: Ga(CH₃)₃(g) + H* → Ga(CH₃)₂* + CH₄(g); crystal: Si; cover of the other sites: H; at a surface Si atom)", "what_changes": "the face", "here": "(001)-2×1"}, {"series": "exchange with a surface group, as the site's atoms change (reaction: Ga(CH₃)₃(g) + H* → Ga(CH₃)₂* + CH₄(g); crystal: Si; face: (001)-2×1; cover of the other sites: H)", "what_changes": "the site's atoms", "here": "at a surface Si atom"}], "method": {"slab": "The slab has 7 atomic layers, and was built at the bulk's r²SCAN+rVV10 lattice constants. Its lowest two layers are held, as is the underside's ending of H. The top's reconstruction and cover were chosen, and weren't tested against others. For this record DFT relaxed all but the 64 held atoms of the slab's 160 (Si₁₁₂H₄₈), in a periodic cell of 15.37 by 15.37 Å at 90° (2.36 nm²) that is 27.5 Å high. Any DFT that went into making the slab beforehand, as for its lattice constants, was done in our DFT code, another plane-wave PAW code.", "dft": "Plane-wave PAW DFT in VASP 6.6.1, with a cutoff of 500 eV, the single k-point (0.25, 0.25), Gaussian smearing of 0.02 eV and a dipole correction. Each gas is one molecule in a box, at the same cutoff. The PAW datasets are VASP's C_GW_new, Ga_d, H_GW and Si, whose projectors are applied in real space on slabs. Structures were converged on r²SCAN+rVV10's own forces, to 0.03 eV/Å unless a doubt says otherwise, by our optimiser, in which a learned potential only chooses the next point. Each energy is then a single point from a fresh start, with its total moment held at a whole number. Where a closed shell on a slab had orbitals that polarise easily, or a narrow gap, a start with opposed moments was tried too, and a triplet if that won, if the gap was narrow or, in r²SCAN+rVV10, if one atom had filled and empty levels close together. A molecule with a small gap was tried at other total moments. Other methods began from r²SCAN+rVV10's moments, and on a slab kept an open shell's total. The lowest state is given, and that search can miss a lower one. The values in HSE06-D3(BJ), rev-vdW-DF2 and RPBE are such single points on r²SCAN+rVV10's structures, and not those methods' own minima or saddles. RPBE has no dispersion term, so can put a state that dispersion binds, as it does a large adsorbed molecule, far too high. Short launches in RPBE start each run, seed its spins, and print the charges of r²SCAN+rVV10's orbitals, which they then hold still. Their energies and forces, of which VASP can warn, aren't used.", "search": "Paths were searched with the potential PET-MAD (PET-MAD-S 1.6, learned from r²SCAN without spin), with D3(BJ) added. From 1 choice of reacting atoms it relaxed 112 poses with the bonds half made, tried to climb from 16 of them to saddles, and drove the bonds from 10 other starts, and found 10 paths, repeats included. 2 of the lowest paths were then tried in DFT. The record gives one that runs downhill from the gas if there is one, and otherwise the lowest, preferring those without side reactions. Each saddle has a negative curvature in DFT, and was followed down on both sides. A lower path, or another reaction altogether, may exist. Any barrier between the gas and the path's start wasn't searched for in DFT.", "clusters": "A value “on a cluster” is the slab's in HSE06-D3(BJ), plus the named method's less HSE06-D3(BJ)'s on C3H19GaSi4, which is cut from each structure around the reacting atoms, with H on its 8 cut bonds. A gas is its own cluster. Those runs are PySCF's, all-electron and scalar-relativistic (X2C), with density fitting and no counterpoise correction. The functionals are in x2c-TZVPPall with added diffuse functions, and the VV10 and rVV10 terms are evaluated on densities that were converged without them. CCSD(T) is on restricted Hartree–Fock orbitals in x2c-TZVPPall, with a frozen core, and without the empty natural orbitals that MP2 and HSE06 hardly fill. MP2 adds those orbitals and the step to x2c-QZVPPall with diffuse functions, without extrapolating. Whatever the cluster leaves out, such as most of a molecule's binding by dispersion, stays the hybrid's. As a test of the cut, the change from r²SCAN+rVV10 to HSE06-D3(BJ) in the barrier differs by 0.00 eV between cluster and slab, or 0% of that value. In six other cases, ωB97M-V's values on a cluster lay a mean 0.07 eV (6%) from its values on the whole slab in our DFT code, mostly binding more, and 0.19 eV (25%) for one adsorption.", "zero_point_terms": "They are harmonic, from the vibrations of 19 atoms at and around the reacting bonds, with all the others held. Each is for r²SCAN+rVV10's own states, and needn't suit a method whose value is between others. DFT's are from central differences of 0.03 Å, which soften the turning of an X–H, so that a free H₂'s or HF's reads up to about 200i cm⁻¹. "}, "known_errors": ["This sort of step hasn't been checked against measurements. Where 17 of our saddles' energies from the gas were set against experiments, mostly for small molecules on silicon and metals, r²SCAN+rVV10 was off by 0.38 eV on average (70% of their mean size), and too low in 16. On the same structures the error was 0.30 eV (55%) in rev-vdW-DF2, 0.28 eV (51%) in RPBE. These checks, and any counts of repeated searches, are from calculations in our DFT code, another code. On our DFT code's structures for 81 cases, VASP's barriers and energies differed from that code's by a mean 0.016 eV in r²SCAN+rVV10 (1.4% of their mean size), by 0.009 eV or less in HSE06-D3(BJ) and RPBE (under 1%), and by 0.031 eV in rev-vdW-DF2 (3%). In the 38 quickest of 64 cases that were repeated whole, r²SCAN+rVV10's values differed by a median 0.013 eV (1%). But three of those searches ended with another path or site, and had values up to fourfold, or 1.5 eV, apart.", "In 94 random steps of this kind, a second search with two to four times the tries found a path more than 0.1 eV lower, or one with no barrier, in 6, where barriers averaged 1.0 eV. Six slower ones hadn't ended, and neither search can find a mechanism that wasn't among its routes.", "In our DFT code, a finer k-mesh moved barriers and reaction energies by under 0.01 eV on average (under 1%), and by 0.17 eV at most.", "Energies are electronic ones, extrapolated to no smearing, with no zero-point, thermal or entropy terms and no spin–orbit coupling. They hold for this slab and coverage, and the slab's size wasn't varied for this case."], "reacting_bonds": {"site_and_mechanism": "the two bonds swap partners", "bonds_to_form": ["Ga161–Si11", "C162–H159"], "bonds_to_break": ["Ga161–C162", "Si11–H159"]}, "outcome": "One saddle was found on the path.", "values": [{"quantity": "barrier", "definition": "The energy of the saddle less that of the path's start.", "eV": {"r²SCAN+rVV10": 1.03, "CCSD(T) on a cluster": 1.31, "HSE06-D3(BJ)": 1.09, "rev-vdW-DF2": 1.0, "RPBE": 1.18, "ωB97M-V on a cluster": 1.36}, "agreement": "The slab's 3 methods with dispersion span 0.09 eV, or 9% of r²SCAN+rVV10's value.", "zero_point_term_to_add_eV": {"r²SCAN+rVV10": -0.01}}, {"quantity": "saddle's energy from the gas", "definition": "The energy of the saddle less that of the reactants apart. It's negative where the saddle lies below the gas's level.", "eV": {"r²SCAN+rVV10": 0.58, "CCSD(T) on a cluster": 0.8, "HSE06-D3(BJ)": 0.54, "rev-vdW-DF2": 0.56, "RPBE": 1.44, "ωB97M-V on a cluster": 0.87}, "agreement": "The slab's 3 methods with dispersion agree on the sign, and span 0.04 eV, or 7% of r²SCAN+rVV10's value. RPBE, without dispersion, has the same sign as r²SCAN+rVV10.", "zero_point_term_to_add_eV": {"r²SCAN+rVV10": 0.01}}, {"quantity": "reverse barrier", "definition": "The energy of the saddle less that of the path's end.", "eV": {"r²SCAN+rVV10": 1.69, "CCSD(T) on a cluster": 1.94, "HSE06-D3(BJ)": 1.78, "rev-vdW-DF2": 1.65, "RPBE": 1.82, "ωB97M-V on a cluster": 1.97}, "agreement": "The slab's 3 methods with dispersion span 0.13 eV, or 8% of r²SCAN+rVV10's value.", "zero_point_term_to_add_eV": {"r²SCAN+rVV10": -0.1}}, {"quantity": "largest rise", "definition": "Each method's own largest rise from one state to a later one, between the reactants and the products, among the states that it calculated. In r²SCAN+rVV10 it's from the path's start to the saddle.", "eV": {"r²SCAN+rVV10": 1.03, "CCSD(T) on a cluster": 1.31, "HSE06-D3(BJ)": 1.09, "rev-vdW-DF2": 1.0, "RPBE": 1.44, "ωB97M-V on a cluster": 1.36}, "agreement": "The slab's 3 methods with dispersion span 0.09 eV, or 9% of r²SCAN+rVV10's value.", "zero_point_term_to_add_eV": {"r²SCAN+rVV10": -0.01}}, {"quantity": "adsorption energy", "definition": "The energy of the path's start less that of the reactants apart. It's negative where the gas binds, before it reacts. Only places near the reacting sites were searched.", "eV": {"r²SCAN+rVV10": -0.45, "CCSD(T) on a cluster": -0.51, "HSE06-D3(BJ)": -0.54, "rev-vdW-DF2": -0.44, "RPBE": 0.26, "ωB97M-V on a cluster": -0.49}, "agreement": "The slab's 3 methods with dispersion agree on the sign, and span 0.10 eV, or 22% of r²SCAN+rVV10's value. RPBE, without dispersion, has the opposite sign to r²SCAN+rVV10.", "zero_point_term_to_add_eV": {"r²SCAN+rVV10": 0.02}}, {"quantity": "reaction energy", "definition": "The energy of the products apart less that of the reactants apart. It's negative where the step releases energy. The surface after was relaxed from this path's end, and may not be in its lowest form.", "eV": {"r²SCAN+rVV10": -0.94, "CCSD(T) on a cluster": -0.96, "HSE06-D3(BJ)": -1.07, "rev-vdW-DF2": -0.95, "RPBE": -0.62, "ωB97M-V on a cluster": -0.92}, "agreement": "The slab's 3 methods with dispersion agree on the sign, and span 0.13 eV, or 14% of r²SCAN+rVV10's value. RPBE, without dispersion, has the same sign as r²SCAN+rVV10.", "zero_point_term_to_add_eV": {"r²SCAN+rVV10": 0.08}}, {"quantity": "reaction energy before anything leaves", "definition": "The energy of the path's end less that of the reactants apart.", "eV": {"r²SCAN+rVV10": -1.11, "CCSD(T) on a cluster": -1.14, "HSE06-D3(BJ)": -1.24, "rev-vdW-DF2": -1.09, "RPBE": -0.38, "ωB97M-V on a cluster": -1.1}, "agreement": "The slab's 3 methods with dispersion agree on the sign, and span 0.15 eV, or 14% of r²SCAN+rVV10's value. RPBE, without dispersion, has the same sign as r²SCAN+rVV10.", "zero_point_term_to_add_eV": {"r²SCAN+rVV10": 0.11}}, {"quantity": "desorption energy of what leaves", "definition": "The energy of the products apart less that of the path's end. It includes the surface's relaxation afterwards, and no barrier to it was searched for.", "eV": {"r²SCAN+rVV10": 0.18, "CCSD(T) on a cluster": 0.18, "HSE06-D3(BJ)": 0.17, "rev-vdW-DF2": 0.14, "RPBE": -0.24, "ωB97M-V on a cluster": 0.18}, "agreement": "The slab's 3 methods with dispersion agree on the sign, and span 0.04 eV, or 22% of r²SCAN+rVV10's value. RPBE, without dispersion, has the opposite sign to r²SCAN+rVV10.", "zero_point_term_to_add_eV": {"r²SCAN+rVV10": -0.03}}], "rate_constants": {"about": "log₁₀ of rates in s⁻¹ over one saddle at one site, by harmonic transition-state theory. Each takes its method's energies, and r²SCAN+rVV10's quantum vibrations of the atoms that the zero-point terms cover, with those under 50 cm⁻¹ raised to that. The spread is that of the methods with dispersion. It isn't the whole error, since tunnelling, other paths, anharmonic motion and the other atoms' entropy are left out. None is given where a barrier is too low for the theory, or from a molecule that the method binds by under 3kT. They haven't been checked against measurements, and aren't rates of growth or etching.", "tables": [{"of": "From the gas over the saddle. It's for a free site and an ideal gas at 1 Torr, and holds while adsorbed molecules mostly desorb again. None is given where they would mostly fill the site.", "rates": [{"celsius": 400, "log10_per_second": {"r²SCAN+rVV10": -3.9, "CCSD(T) on a cluster": -5.5, "HSE06-D3(BJ)": -3.6, "rev-vdW-DF2": -3.7, "RPBE": -10.4, "ωB97M-V on a cluster": -6.1}, "spread_in_decades": 2.5}, {"celsius": 600, "log10_per_second": {"r²SCAN+rVV10": -2.7, "CCSD(T) on a cluster": -4.0, "HSE06-D3(BJ)": -2.5, "rev-vdW-DF2": -2.6, "RPBE": -7.7, "ωB97M-V on a cluster": -4.4}, "spread_in_decades": 1.9}, {"celsius": 800, "log10_per_second": {"r²SCAN+rVV10": -1.9, "CCSD(T) on a cluster": -3.0, "HSE06-D3(BJ)": -1.8, "rev-vdW-DF2": -1.8, "RPBE": -6.0, "ωB97M-V on a cluster": -3.3}, "spread_in_decades": 1.5}, {"celsius": 1000, "log10_per_second": {"r²SCAN+rVV10": -1.4, "CCSD(T) on a cluster": -2.2, "HSE06-D3(BJ)": -1.2, "rev-vdW-DF2": -1.3, "RPBE": -4.8, "ωB97M-V on a cluster": -2.5}, "spread_in_decades": 1.3}]}, {"of": "From the path's start over the saddle. The molecule can desorb instead, so this doesn't rank gases by how readily they react.", "rates": [{"celsius": 400, "log10_per_second": {"r²SCAN+rVV10": 4.3, "CCSD(T) on a cluster": 2.2, "HSE06-D3(BJ)": 3.9, "rev-vdW-DF2": 4.5, "RPBE": null, "ωB97M-V on a cluster": 1.8}, "spread_in_decades": 2.7}, {"celsius": 600, "log10_per_second": {"r²SCAN+rVV10": 6.0, "CCSD(T) on a cluster": 4.4, "HSE06-D3(BJ)": 5.7, "rev-vdW-DF2": 6.2, "RPBE": null, "ωB97M-V on a cluster": 4.1}, "spread_in_decades": 2.1}, {"celsius": 800, "log10_per_second": {"r²SCAN+rVV10": 7.1, "CCSD(T) on a cluster": 5.8, "HSE06-D3(BJ)": 6.9, "rev-vdW-DF2": 7.3, "RPBE": null, "ωB97M-V on a cluster": 5.6}, "spread_in_decades": 1.7}, {"celsius": 1000, "log10_per_second": {"r²SCAN+rVV10": 7.9, "CCSD(T) on a cluster": 6.8, "HSE06-D3(BJ)": 7.7, "rev-vdW-DF2": 8.0, "RPBE": null, "ωB97M-V on a cluster": 6.6}, "spread_in_decades": 1.4}]}]}, "notes": ["HSE06-D3(BJ)'s exact exchange is on VASP's coarser grid (PRECFOCK = Fast). "], "states": {"about": "All of these are r²SCAN+rVV10's, unless a key names another method. An atom's number is its place in the cell, and a bonded neighbour is any atom within about 1.3 times the sum of the covalent radii, which at a saddle can be a mere contact. Energies count from the surface before the step, with any arriving gas far away. An imaginary wavenumber is from DFT's curvature along a direction that the optimiser's model gave, so its size is roughly a lower limit. Stiff vibrations are the harmonic ones above 1300 cm⁻¹, of the atoms around the reacting bonds alone. A slab's gap and edges are those of the whole thin slab at its k-points, surface states and underside included, so they aren't the material's own. Those points omit Γ, so they can overstate even the slab's gap, and serve only to compare states. Where a molecule has no bound empty level, its LUMO is a state of its box. The dipole is the whole cell's, and is positive where its positive end is on top. Bader's charges are left out where their basins were doubtful, and on a slab with covalent bonds between like atoms, where their signs can mislead. Hirshfeld's are on another scale, and are usually several times smaller. ", "in_order": [{"state": "the surface before the step", "is": "a minimum", "lengths_Å": {"Si11–H159": 1.49}, "stiff_vibrations_per_cm": [2153, 2158], "bonded_neighbours_Å": {"Si11": "H159 1.49, Si27 2.36, Si23 2.36, Si12 2.41", "H159": "Si11 1.49"}, "hirshfeld_charges_e": {"Si11": 0.07, "H159": -0.07}, "gap_eV": {"r²SCAN+rVV10": 1.98, "HSE06-D3(BJ)": 2.41}, "band_edges_from_the_vacuum_eV": {"r²SCAN+rVV10": {"highest_filled": -5.38, "lowest_empty": -3.4}, "HSE06-D3(BJ)": {"highest_filled": -5.63, "lowest_empty": -3.22}}, "dipole_e_Å": 0.21}, {"state": "the arriving gas", "is": "a molecule of GaC₃H₉", "lengths_Å": {"Ga161–C162": 1.96}, "bonded_neighbours_Å": {"Ga161": "C170 1.96, C166 1.96, C162 1.96", "C162": "H165 1.09, H164 1.09, H163 1.10, Ga161 1.96"}, "hirshfeld_charges_e": {"Ga161": 0.48, "C162": -0.25}, "homo_lumo_gap_eV": {"r²SCAN+rVV10": 5.42, "HSE06-D3(BJ)": 6.16}}, {"state": "the path's start", "is": "a minimum", "energy_eV": -0.45, "lengths_Å": {"Ga161–Si11": 3.49, "C162–H159": 2.79, "Ga161–C162": 1.97, "Si11–H159": 1.5}, "bonded_neighbours_Å": {"Si11": "H159 1.50, Si23 2.35, Si27 2.35, Si12 2.40", "H159": "Si11 1.50", "Ga161": "C170 1.97, C162 1.97, C166 1.98", "C162": "H163 1.09, H165 1.09, H164 1.10, Ga161 1.97"}, "hirshfeld_charges_e": {"Si11": 0.09, "H159": -0.07, "Ga161": 0.41, "C162": -0.24}, "gap_eV": {"r²SCAN+rVV10": 1.97, "HSE06-D3(BJ)": 2.4}, "dipole_e_Å": 0.1}, {"state": "the saddle", "is": "a saddle", "energy_eV": 0.58, "lengths_Å": {"Ga161–Si11": 2.69, "C162–H159": 1.57, "Ga161–C162": 2.18, "Si11–H159": 1.86}, "angles_deg": {"C162–Ga161–Si11": 89, "H159–Si11–Ga161": 39, "Ga161–C162–H159": 51, "Si11–H159–C162": 178}, "imaginary_wavenumber_per_cm": 1146, "bonded_neighbours_Å": {"Si11": "H159 1.86, Si27 2.36, Si23 2.37, Si12 2.41, Ga161 2.69", "H159": "Ga161 1.70, Si11 1.86", "Ga161": "H159 1.70, C170 1.95, C166 1.96, C162 2.18, Si11 2.69", "C162": "H163 1.09, H165 1.09, H164 1.10, Ga161 2.18"}, "hirshfeld_charges_e": {"Si11": 0.01, "H159": 0.0, "Ga161": 0.36, "C162": -0.18}, "gap_eV": {"r²SCAN+rVV10": 1.96, "HSE06-D3(BJ)": 2.4}, "dipole_e_Å": 0.44}, {"state": "the path's end", "is": "a minimum", "energy_eV": -1.11, "lengths_Å": {"Ga161–Si11": 2.41, "C162–H159": 1.1, "Ga161–C162": 3.07, "Si11–H159": 3.44}, "bonded_neighbours_Å": {"Si11": "Si27 2.36, Si23 2.37, Si12 2.41, Ga161 2.41", "H159": "C162 1.10", "Ga161": "C170 1.96, C166 1.97, Si11 2.41", "C162": "H163 1.09, H165 1.09, H164 1.09, H159 1.10"}, "hirshfeld_charges_e": {"Si11": -0.04, "H159": 0.03, "Ga161": 0.36, "C162": -0.15}, "gap_eV": {"r²SCAN+rVV10": 1.97, "HSE06-D3(BJ)": 2.4}, "dipole_e_Å": 0.43}, {"state": "the surface after the step", "is": "a minimum", "lengths_Å": {"Ga161–Si11": 2.4}, "bonded_neighbours_Å": {"Si11": "Si27 2.36, Si23 2.37, Si12 2.41, Ga161 2.40", "Ga161": "C170 1.96, C166 1.96, Si11 2.40"}, "hirshfeld_charges_e": {"Si11": -0.04, "Ga161": 0.38}, "gap_eV": {"r²SCAN+rVV10": 1.97, "HSE06-D3(BJ)": 2.4}, "band_edges_from_the_vacuum_eV": {"r²SCAN+rVV10": {"highest_filled": -5.24, "lowest_empty": -3.27}, "HSE06-D3(BJ)": {"highest_filled": -5.49, "lowest_empty": -3.09}}, "dipole_e_Å": 0.39}, {"state": "the leaving gas", "is": "a molecule of CH₄", "lengths_Å": {"C162–H159": 1.09}, "bonded_neighbours_Å": {"H159": "C162 1.09", "C162": "H165 1.09, H164 1.09, H159 1.09, H163 1.09"}, "hirshfeld_charges_e": {"H159": 0.04, "C162": -0.16}, "homo_lumo_gap_eV": {"r²SCAN+rVV10": 9.67, "HSE06-D3(BJ)": 10.15}}]}, "structures": {"about": "Positions in Å of the reacting groups and the atoms that hold them, with the vacuum along +z. The slab is periodic in its plane, so two bonded atoms may be printed a cell apart. The minima and saddles are r²SCAN+rVV10's.", "the path's start": "Si11 8.42 7.68 14.93; Si12 10.82 7.68 14.98; Si23 7.79 5.75 13.74; Si27 7.79 9.62 13.77; H159 7.87 7.60 16.33; Ga161 7.27 8.46 18.13; C162 6.73 6.64 18.68; H163 7.57 5.95 18.73; H164 6.28 6.69 19.68; H165 5.97 6.23 18.01; C166 5.86 9.68 17.46; H167 5.84 9.66 16.36; H168 4.87 9.37 17.81; H169 6.04 10.71 17.76; C170 9.06 9.16 18.55; H171 9.01 9.76 19.46; H172 9.79 8.36 18.71; H173 9.43 9.82 17.76", "the saddle": "Si11 8.40 7.70 15.05; Si12 10.81 7.68 14.98; Si23 7.80 5.79 13.78; Si27 7.80 9.60 13.77; H159 7.66 7.05 16.62; Ga161 7.60 8.51 17.49; C162 7.07 6.45 17.96; H163 7.88 5.74 18.09; H164 6.70 6.75 18.95; H165 6.24 5.99 17.42; C166 5.93 9.51 17.27; H167 5.65 9.60 16.22; H168 5.12 9.01 17.80; H169 6.05 10.52 17.67; C170 9.27 8.94 18.41; H171 9.04 9.29 19.41; H172 9.91 8.06 18.48; H173 9.82 9.72 17.89", "the path's end": "Si11 8.38 7.71 15.03; Si12 10.79 7.69 14.98; Si23 7.80 5.78 13.78; Si27 7.81 9.60 13.74; H159 6.00 6.03 16.87; Ga161 7.56 8.04 17.28; C162 5.71 5.66 17.86; H163 6.46 4.96 18.22; H164 5.61 6.49 18.56; H165 4.75 5.16 17.75; C166 6.09 9.32 17.54; H167 5.63 9.63 16.60; H168 5.31 8.91 18.19; H169 6.49 10.22 18.03; C170 8.59 7.30 18.77; H171 8.02 7.30 19.70; H172 8.93 6.29 18.55; H173 9.49 7.92 18.92"}, "run_times": ["relaxations with the learned potential PET-MAD and D3(BJ) (160 atoms): 34 s on 8 vCPUs (AMD EPYC).", "search for the step's paths with the learned potential PET-MAD and D3(BJ) (173 atoms): 1,351 s on 16 vCPUs (Intel Xeon).", "single points of a molecule or a capped cluster in HSE06-D3(BJ), ωB97M-V, r²SCAN+rVV10, in a triple-zeta basis, in PySCF, 7 runs (5 to 27 atoms): 10 to 280 s each on 8 vCPUs (AMD EPYC).", "CCSD(T) of a molecule or a capped cluster in a triple-zeta basis, with MP2 in a quadruple-zeta one, in PySCF, 3 runs (5 to 14 atoms): 7 to 49 s each on 8 vCPUs (AMD EPYC).", "CCSD(T) of a molecule or a capped cluster in a triple-zeta basis, with MP2 in a quadruple-zeta one, in PySCF, 4 runs (22 to 27 atoms): 494 to 1,370 s each on 16 vCPUs (AMD EPYC)."]}